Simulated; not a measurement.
{"formula": "Sc2ZrRh3", "space_group": "P4/mmm", "property": "orbital make-up of the electronic states", "method": {"name": "r²SCAN, with Löwdin's projections of the states", "program": "our DFT code", "known_error": "In our tests on 61 crystals, our DFT code and VASP agreed within 0.05 eV on a centre and 1 point on a share nine times in ten, but another choice of orbitals often changes a share by 10 to 60% of itself, and typically moves a centre by 0.1 eV, or by 0.3 for an early metal's d and 0.7 for a metal's p."}, "notes": ["Our DFT code projects the states on free atoms' orbitals, made orthogonal by Löwdin's method, and our own script averages over energy, so counts and shares are approximate.", "A shell's centre is the mean energy of the middle 80% of its filled states, over all its element's atoms, and its marks are the means around their 10% and 90% points. Its count includes its share of the bonds, so a formally empty shell has one too.", "Energies are from the Fermi level, and states are counted down to −12 eV, or −17 for Sc 3d and Zr 4d. A shell may have gaps between its marks, so its centre is a mean and needn't be a level. Weight in a distant band can pull a mark far out, and the centre too.", "Densities of states are of both spins, and are converged to about 5%, except beside narrow peaks and in dips. Those at the Fermi level are averaged over about 0.1 eV, so beside a steep edge they take in its tail.", "The rest of the states lies in shells that aren't named, such as most elements' outer s, or in no orbital, as between the atoms. Most metals' empty p shells aren't projected on, so their neighbours' counts and shares take in part of that weight.", "The d shell of Sc is wide enough to take in part of the neighbours' states, so its weight in the filled states and at the Fermi level can be too high."], "structure": {"cell": {"a": 3.235, "c": 9.748}, "sites": [["Sc", "2g", 0, 0, 0.3369], ["Zr", "1a", 0, 0, 0], ["Rh", "1d", 0.5, 0.5, 0.5], ["Rh", "2h", 0.5, 0.5, 0.1659]], "relaxed_in": "r²SCAN", "starting_structure": "a calculated one from the Alexandria database"}, "values": {"filled_shells": {"Sc 3d": {"electrons_per_atom": 1.8, "centre_eV": -2.82, "lower_mark_eV": -4.4, "upper_mark_eV": -0.8}, "Zr 4d": {"electrons_per_atom": 2.9, "centre_eV": -3.28, "lower_mark_eV": -4.8, "upper_mark_eV": -0.8}, "Rh 4d": {"electrons_per_atom": 8.4, "centre_eV": -3.16, "lower_mark_eV": -4.4, "upper_mark_eV": -1.9}}, "states_at_the_fermi_level_per_eV_per_atom": 0.64, "mean_states_per_eV_per_atom_in_ranges_from_the_fermi_level": {"−1.5 to 0 eV": 0.37, "−0.3 to 0 eV": 0.48, "0 to 0.3 eV": 0.86, "0 to 1.5 eV": 1.06}, "shares_at_the_fermi_level_percent": {"Rh 4d": 41, "Sc 3d": 22, "Zr 4d": 22, "the rest": 16}, "states_at_the_fermi_level_per_eV_per_atom_of_its_element": {"Sc 3d": 0.42, "Zr 4d": 0.83, "Rh 4d": 0.53}}, "ground_state": {"method": "r²SCAN", "program": "our DFT code", "energy_above_hull_meV_per_atom": 25, "magnetic_order": "none"}, "notes_on_the_results": {"notes": ["Within 1.5 eV of the Fermi level the density of states, per eV and atom and averaged over about 0.1 eV, is highest (1.54) at the upper end of that range. Within 1.5 eV of the Fermi level it is lowest (0.25) at −0.70 eV."]}, "run_times": {"this_property": ["Our DFT code, r²SCAN single point with density of states (6 atoms, 484 k-points, 2,800-point k-mesh for the density of states): 31 s on 4 vCPUs (Intel Xeon)."]}}